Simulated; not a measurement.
{"formula": "Mg3Ag8", "space_group": "C2/m", "property": "electric field gradients and quadrupole couplings", "method": {"name": "r²SCAN", "program": "dft", "known_error": "In our tests on 74 crystals, 83 quadrupole couplings of various elements lay typically 10% from the measured ones, and within 25% four times in five, though small ones can be far off."}, "notes": ["The gradients are for atoms at rest. Vzz is the tensor's principal value of largest size. A coupling is the size of eQVzz/h, for the isotope's tabulated quadrupole moment Q (Stone, IAEA, INDC(NDS)-0833, 2021). A site's number counts its element's sites in the structure's order."], "caution": "Some of these results are doubtful; see the notes after them.", "structure": {"cell": {"a": 9.29, "b": 4.062, "c": 10.535, "beta": 104.55}, "sites": [["Mg", "2a", 0, 0, 0], ["Mg", "4i", 0.0971, 0, 0.6421], ["Ag", "4i", 0.1801, 0, 0.2723], ["Ag", "4i", 0.2735, 0, 0.9103], ["Ag", "4i", 0.3659, 0, 0.5452], ["Ag", "4i", 0.4546, 0, 0.1815]], "relaxed_in": "r²SCAN", "starting_structure": "a calculated one from the Alexandria database"}, "values": {"sites": {"Mg1": {"Vzz_1e21_V_per_m2": 0.08, "asymmetry": 0.39, "Vzz_axis": "at 81° to its shortest bond (to Ag)", "isotope": "25Mg", "quadrupole_coupling_size_MHz": 0.403, "highest_NQR_line_MHz": 0.117}, "Mg2": {"Vzz_1e21_V_per_m2": 0.17, "asymmetry": 0.87, "Vzz_axis": "along its bonds to Ag and Mg", "isotope": "25Mg", "quadrupole_coupling_size_MHz": 0.824, "highest_NQR_line_MHz": 0.223}, "Ag1": {"Vzz_1e21_V_per_m2": 1.78, "asymmetry": 0.3}, "Ag2": {"Vzz_1e21_V_per_m2": 1.62, "asymmetry": 0.1}, "Ag3": {"Vzz_1e21_V_per_m2": 1.56, "asymmetry": 0.93}, "Ag4": {"Vzz_1e21_V_per_m2": -4.58, "asymmetry": 0.13}}}, "ground_state": {"method": "r²SCAN", "program": "dft", "energy_above_hull_meV_per_atom": 3, "magnetic_order": "none"}, "notes_on_the_results": {"notes": ["At Mg1, a coarser mesh of k-points changes the gradient by 26%.", "At Mg2, a coarser mesh of k-points changes the gradient by 10%.", "At Ag1, Ag2, Ag3 and Ag4, a coarser mesh of k-points may change the gradient by up to a quarter, or by 0.04 × 10²¹ V/m² where it is small.", "Where the asymmetry is near 1, Vzz's sign and axis say little."]}, "run_times": {"this_property": ["r²SCAN single point with electric field gradients, 2 runs (11 atoms): 15 s (540 k-points) and 25 s (960 k-points) on 16 vCPUs (AMD EPYC)."]}}